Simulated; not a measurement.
{"formula": "Y2Ru5InSi2", "space_group": "P4/mbm", "property": "plasma frequency and Fermi velocity", "method": {"name": "r²SCAN", "program": "The DFT code and BoltzTraP2 26.3.1", "known_error": "In our tests on 28 metals, its plasma frequencies missed the measured ones by 13% in the median and were mostly too high, most of all in the magnets Fe and FeSn, at 1.7 and 2.6 times the measured."}, "notes": ["BoltzTraP2 interpolated the bands from 1092 irreducible k-points. The sums over the Fermi surface are at 300 K, without spin–orbit coupling. The plasma frequency is Drude's, unscreened. All electrons are taken to have one mean free path λ, which isn't calculated. Correlations that make electrons heavier are left out."], "values": {"plasma_frequency_eV": 3.16, "rms_fermi_velocity_1e5_m_per_s": 3.55, "resistivity_times_mean_free_path_1e-16_ohm_m2": 20.0, "lowest_plasma_frequency_eV": 2.19, "highest_plasma_frequency_eV": 4.52, "resistivity_times_mean_free_path_along_best_axis_1e-16_ohm_m2": 10.8, "resistivity_times_mean_free_path_along_worst_axis_1e-16_ohm_m2": 34.8}, "structure": {"cell": {"a": 10.043, "c": 3.266}, "sites": [["Y", "4g", 0.1741, 0.6741, 0], ["Ru", "2c", 0, 0.5, 0.5], ["Ru", "8j", 0.0692, 0.215, 0.5], ["In", "2a", 0, 0, 0], ["Si", "4g", 0.3749, 0.8749, 0]], "relaxed_in": "r²SCAN", "starting_structure": "a calculated one from the Alexandria database"}, "ground_state": {"method": "r²SCAN", "program": "dft", "energy_above_hull_meV_per_atom": 2, "magnetic_order": "none"}, "notes_on_the_results": {"notes": ["The plasma frequency is 2.19 eV in the ab plane and 4.52 along c, with a root mean square of 3.16. On their own k-mesh, these sums have 0.50 states per eV and atom at the Fermi level.", "The resistivity times λ is 34.8 × 10⁻¹⁶ Ω m² in the ab plane and 10.8 along c, with a harmonic mean of 20.0."]}, "run_times": {"this_property": ["r²SCAN single point with band energies, 10 runs (20 atoms, 144 k-points): from 9 s (bands at 36 k-points) to 42 s (bands at 320 k-points) on 16 vCPUs, summing to 5.4 min.", "BoltzTraP2, band interpolation and Boltzmann transport, 5 runs (20 atoms): from 3 s (11 bands, 36 irreducible k-points) to 12 s (12 bands, 1,092 irreducible k-points) on 4 vCPUs (Intel Xeon), summing to 29 s.", "Together these used 88 vCPU-minutes."]}}